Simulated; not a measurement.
{"material": "amorphous As₂₅Ga₁₃Se₆₂", "family": "infrared chalcogenide glasses", "design": {"base": "Se", "second": "Ga", "second_percent": 13, "third": "As", "third_percent": 25, "fourth": null, "fourth_percent": 0}, "nominal_atomic_percent": {"As": 25.0, "Ga": 13.0, "Se": 62.0}, "method": "One cell of this glass, which learned potentials quenched from the melt and DFT then relaxed. One cell's values scatter about the glass's. The melts were cooled under a load, which was chosen to bring six trial glasses near their measured densities. So fast a quench leaves more disorder than a real glass has, and the composition may really crystallise or unmix. VASP then calculated the cells in r²SCAN+rVV10 at one k-point, without spin. A cell counts as relaxed if no force is over 0.15 eV/Å. A learned potential proposes how the ions follow a strain or a field, and directions in which it slides are pinned. That can leave one cell's modulus a fifth too high. The moduli are Voigt's averages, an upper bound. Neighbours are counted within 0.4 Å of the sum of their covalent radii but not across four-membered rings, and their means are over the atoms. The mean bond length averages each kind of bond's median. The formation energy is from the elements' crystals and molecules, whose runs had their own cutoff and k-meshes, with no correction. The electrons' responses are plain r²SCAN's. The spectrum is of independent electrons on a finer mesh, with the empty bands raised by HSE06's shift. Tauc's line is fitted where α is 100,000 to 400,000 per cm. The index is at 1550 nm, from that spectrum alone. The index leaves out the defects' absorption, below the Tauc gap or under 0.25 eV in r²SCAN. A nearly gapless cell's index can be a fifth from the others'.", "check_against_measurements": {"summary": "Against measurements on chalcogenide films and glasses, this method's mean error, and its root-mean-square error in a change, were: density 3% low and 4% (32 cases, and 1 with no value); Young's modulus 14% low and 20% (32 cases); index 7% high and 11% (18 cases); dielectric constant κ 4% high and 24% (8 cases, and 2 with no value); Tauc gap 22% low and 29% (27 cases). Over amorphous materials of all sorts, they were 1% high and 2% for 50 bond lengths, and 1% high and 13% for 53 coordination numbers. Between like materials the Tauc gap did no better than predicting no change. There were too few cases to judge dielectric constant κ. No formation energy or thermal conductivity was compared.", "properties": {"density": {"bar": "met", "least_change_taken_as_resolved": "10%"}, "Young's modulus": {"bar": "missed, with an error in a change of 20%, against a bar of 13% and 44% for predicting no change", "least_change_taken_as_resolved": "22%"}, "refractive index": {"bar": "missed, with an error in a change of 11%, against a bar of 3.5% and 22% for predicting no change", "least_change_taken_as_resolved": "13%"}, "mean bond length": {"bar": "missed, with an error in a change of 2.7% among films, against a bar of 2% and 22% for predicting no change", "least_change_taken_as_resolved": "4%"}, "mean coordination number": {"bar": "missed, with an error in a change of 13% (15% among films), against a bar of 10% and 69% for predicting no change", "least_change_taken_as_resolved": "17%"}}, "failed": {"Tauc gap, between like materials": "an error in a change of 29%, against a bar of 9% and 24% for predicting no change"}}, "atoms_in_the_cell": {"As": 25, "Ga": 13, "Se": 62}, "density_g_per_cm3": 4.397, "youngs_modulus_gpa": 20.996, "mean_coordination": 2.6, "mean_bond_length_angstrom": 2.418, "formation_energy_ev_per_atom": -0.203, "bulk_modulus_gpa": 16.062, "shear_modulus_gpa": 8.188, "failures": [], "structure_from_the_learned_potential": {"cubic_cell_side_angstrom": 14.252, "positions_angstrom": {"As": [[6.881, 2.6, 6.861], [3.408, 0.16, 3.687], [5.014, 6.814, 6.836], [12.388, 12.446, 0.416], [14.124, 11.579, 4.557], [10.695, 11.805, 6.665], [7.249, 10.793, 13.431], [14.194, 6.266, 4.292], [3.234, 10.862, 8.556], [12.529, 9.32, 13.375], [8.825, 5.745, 7.644], [1.345, 3.475, 12.222], [8.4, 8.049, 2.521], [11.62, 7.105, 2.18], [7.935, 4.053, 10.807], [8.966, 8.906, 10.961], [3.668, 10.962, 2.571], [5.693, 7.83, 11.619], [9.079, 13.842, 13.643], [2.904, 2.199, 6.396], [1.11, 1.736, 9.246], [11.203, 1.584, 11.168], [8.679, 1.525, 8.316], [12.073, 8.747, 8.783], [11.148, 4.195, 4.273]], "Ga": [[5.477, 13.467, 0.651], [3.546, 7.535, 3.692], [2.875, 3.861, 2.76], [0.591, 9.127, 10.498], [9.82, 8.544, 5.974], [0.225, 11.788, 7.739], [4.028, 4.387, 9.439], [4.258, 5.525, 13.856], [6.511, 10.412, 7.329], [6.067, 2.918, 1.213], [13.953, 0.296, 12.161], [7.713, 13.425, 5.744], [7.259, 10.96, 3.049]], "Se": [[6.249, 8.257, 8.324], [6.252, 9.021, 1.912], [0.574, 2.28, 6.944], [12.514, 1.958, 13.138], [2.249, 5.568, 4.518], [6.06, 10.22, 11.43], [0.385, 8.395, 12.799], [1.731, 1.879, 3.514], [3.954, 11.609, 0.297], [3.686, 4.047, 11.822], [6.878, 1.238, 4.885], [10.285, 13.616, 11.573], [8.325, 4.197, 5.817], [13.174, 10.859, 9.674], [2.269, 4.836, 0.724], [8.139, 13.468, 8.118], [3.958, 8.648, 5.752], [13.026, 10.309, 1.349], [3.08, 6.155, 8.19], [7.469, 1.696, 10.366], [10.624, 4.891, 2.026], [7.964, 7.296, 12.468], [11.274, 7.326, 14.096], [11.782, 9.908, 5.616], [6.19, 11.547, 5.223], [14.172, 12.379, 13.094], [13.32, 14.047, 2.054], [3.317, 14.104, 6.073], [1.828, 12.629, 2.982], [4.431, 1.336, 0.537], [11.129, 7.807, 10.855], [2.902, 9.755, 10.648], [2.307, 9.026, 2.239], [12.94, 0.422, 9.888], [7.161, 13.215, 2.293], [4.196, 7.863, 13.47], [11.544, 1.339, 1.919], [10.873, 1.766, 4.154], [5.443, 6.374, 2.726], [1.049, 10.217, 6.075], [5.34, 12.01, 8.734], [6.861, 13.134, 12.755], [13.99, 6.689, 1.928], [7.893, 7.738, 4.864], [5.214, 4.002, 3.377], [9.814, 12.852, 4.723], [13.488, 13.28, 6.09], [8.308, 2.166, 1.661], [6.474, 4.749, 14.016], [8.593, 1.935, 13.576], [6.357, 5.076, 9.351], [10.951, 6.577, 6.857], [14.098, 7.512, 8.857], [0.476, 3.891, 9.972], [1.934, 1.162, 12.126], [1.928, 12.857, 9.02], [9.87, 4.394, 9.349], [3.742, 2.05, 8.75], [9.485, 10.164, 2.695], [13.538, 3.973, 4.288], [9.53, 10.607, 12.625], [9.011, 10.19, 7.666]]}}, "structure_relaxed_by_dft": {"cubic_cell_side_angstrom": 14.258, "positions_angstrom": {"As": [[6.845, 2.792, 6.863], [3.38, 0.039, 3.512], [4.864, 6.928, 6.762], [12.555, 12.5, 0.443], [13.642, 11.45, 4.826], [10.096, 12.63, 7.329], [7.216, 10.69, 13.22], [14.151, 6.223, 4.059], [3.216, 10.733, 8.574], [12.609, 9.412, 13.446], [8.821, 5.843, 7.66], [1.517, 3.655, 12.082], [8.458, 7.829, 2.916], [11.703, 6.884, 2.007], [7.741, 4.096, 10.742], [8.961, 8.739, 10.829], [3.677, 10.842, 2.586], [5.672, 7.629, 11.668], [9.15, 13.768, 13.518], [2.904, 2.246, 6.282], [1.21, 1.709, 9.2], [11.406, 1.587, 11.223], [8.654, 1.702, 8.298], [12.118, 8.831, 8.894], [11.074, 4.311, 3.939]], "Ga": [[5.681, 13.4, 0.711], [3.396, 7.486, 3.672], [2.884, 3.775, 2.743], [0.591, 9.204, 10.679], [9.813, 8.698, 6.154], [14.166, 11.604, 7.988], [3.927, 4.436, 9.349], [4.635, 5.883, 0.391], [6.541, 10.508, 7.453], [6.192, 2.886, 1.237], [14.244, 0.361, 12.241], [7.504, 13.523, 5.532], [7.301, 10.945, 3.209]], "Se": [[6.133, 8.325, 8.304], [6.625, 9.026, 1.903], [0.601, 2.104, 6.839], [12.69, 1.921, 13.22], [2.161, 5.488, 4.47], [6.103, 9.984, 11.209], [0.335, 8.263, 12.886], [1.701, 1.785, 3.39], [4.089, 11.612, 0.365], [3.752, 4.462, 11.7], [6.864, 1.423, 4.802], [10.428, 13.624, 11.487], [8.491, 4.228, 5.847], [13.061, 10.882, 10.055], [2.539, 4.773, 0.661], [7.89, 13.596, 8.029], [3.791, 8.738, 5.634], [13.157, 10.354, 1.384], [2.994, 6.258, 8.121], [7.468, 1.69, 10.37], [10.751, 4.68, 1.573], [8.022, 7.088, 12.313], [11.067, 7.638, 14.115], [11.319, 9.642, 4.488], [6.112, 11.538, 5.254], [0.259, 12.531, 13.361], [13.163, 13.836, 2.449], [3.595, 14.197, 5.921], [1.839, 12.4, 3.239], [4.582, 1.255, 0.62], [11.165, 7.696, 10.802], [2.791, 10.1, 10.854], [2.312, 8.92, 2.081], [13.133, 0.381, 9.975], [7.494, 13.108, 2.261], [4.433, 8.03, 13.663], [11.714, 1.364, 1.987], [10.768, 1.916, 4.124], [5.447, 6.305, 2.816], [0.13, 9.799, 6.346], [5.232, 12.062, 8.75], [6.863, 13.086, 12.699], [14.074, 6.517, 1.665], [7.738, 8.003, 5.2], [5.254, 3.963, 3.428], [9.794, 12.995, 5.016], [13.083, 13.098, 6.385], [8.44, 2.068, 1.646], [6.584, 4.698, 14.039], [8.722, 1.87, 13.555], [6.324, 4.946, 9.018], [10.974, 6.739, 6.945], [14.188, 7.638, 8.949], [0.601, 3.92, 9.807], [2.169, 1.323, 11.996], [1.9, 12.757, 8.581], [9.759, 4.354, 9.354], [3.787, 2.092, 8.598], [9.658, 9.988, 2.826], [13.433, 3.933, 4.201], [9.508, 10.532, 12.415], [9.071, 10.399, 7.858]]}}, "run_times": ["melt and quench on a learned NEP in LAMMPS, and an anneal on PET-MAD-S 1.6, 6 runs (100 atoms): 1,091 to 1,839 s each on 4 vCPUs (AMD EPYC).", "r²SCAN+rVV10 relaxation in VASP, 6 runs (100 atoms): 815 to 4,365 s each on 16 vCPUs (AMD EPYC).", "r²SCAN response to a field in VASP, with no result, 2 runs: 77 to 170 s each on 16 vCPUs (AMD EPYC, Intel Xeon).", "r²SCAN+rVV10 elastic constants in VASP, 5 runs (100 atoms): 1,145 to 1,749 s each on 16 vCPUs (AMD EPYC).", "HSE06 levels in VASP, 3 runs (100 atoms): 226 to 2,231 s each on 16 vCPUs (AMD EPYC).", "r²SCAN optical spectrum in VASP, 3 runs (100 atoms): 383 to 696 s each on 16 vCPUs (AMD EPYC).", "r²SCAN response to a field in VASP (100 atoms): 1,641 s on 16 vCPUs (AMD EPYC).", "r²SCAN+rVV10 force constants in VASP (100 atoms): 1,191 s on 16 vCPUs (AMD EPYC)."]}